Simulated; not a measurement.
{"reaction": "HfF4 + H2O → HfF3(OH) + HF", "what": "Exchange of F in hafnium tetrafluoride with H2O, in the gas", "ligands": {"OH": "hydroxo"}, "about": "Each species is calculated as one uncharged molecule in vacuum, in its lowest form found, whatever its form in a real solid, liquid or vapour. Molecules are chosen to fill series, and some have never been made.", "series": ["Exchange of F in MF4 with H2O, in the gas", "Exchange of X in HfX4 with H2O, in the gas", "Exchange of F in HfF4 with a co-reactant, in the gas"], "method": {"program": "The DFT code, in Gaussian basis sets, with all electrons and scalar relativity (X2C).", "structures": "Shapes, conformers and spins were searched with the learned potential OrbMol-v2. The lowest few of each spin were then relaxed in PBE0-D3(BJ), which also gave the harmonic vibrations. That used x2c-TZVPPall on C and H, and the energies' basis on other atoms.", "energies": "Single points on those structures, each with a search for lower electronic states, in x2c-TZVPPall (quadruple zeta from K on) with added diffuse functions, and with no counterpoise correction. Open shells are unrestricted, and so is a singlet where that lowers it. Each species has the spin that is lowest in ωB97M-V, which is the main method. ωB97M(2) is a double hybrid.", "CCSD(T)": "On restricted Hartree–Fock orbitals, in x2c-TZVPPall, plus MP2's change on going to x2c-QZVPPall with added diffuse functions. Hf to Hg instead have cc-pwCVTZ-PP and cc-pwCVQZ-PP, with core potentials. The valence is correlated, with any shells just under it, and the rest is frozen. It isn't extrapolated to a complete basis.", "thermal_terms": "An ideal gas at 1 bar, of rigid rotors with PBE0-D3(BJ)'s unscaled harmonic vibrations. The entropy of modes under about 100 cm⁻¹ is damped by Grimme's formula. Only one conformer counts, so entropies and free energies of floppy molecules are rough. All the methods share these terms, and the spin–orbit shift.", "charges_and_bond_orders": "Intrinsic charges and spin populations come from the DFT code's own form of intrinsic atomic orbitals, and bond orders are Wiberg–Mayer indices in similar orbitals.", "spin_orbit_coupling": "Its shift is that of self-consistent two-component PBE0, in a triple-zeta basis with spin–orbit core potentials on heavy atoms. A light degenerate radical has its first-order lowering instead, and a free F, Cl or Br atom has its hydride's shift plus that lowering (an atom's from the DFT code's built-in PBE atom)."}, "check_against_measurements": "This reaction counts as unchecked, as the check had too few cases like it. On 30 measured exchange enthalpies (nearly all the mean, per ligand, of replacing all of a centre's halides, methyls or hydrides with HF or water), ωB97M-V is off by a mean of 5 kJ/mol (11%), and passes the marks that were set beforehand.", "check_of_the_search": "Of 139 random reactions that were searched again, with 2.5 times the effort and other random starts, 0 of 263 species and 2 of 32 saddles came out over 4 kJ/mol lower. The largest fall in a barrier was 41 kJ/mol (13%). The reaction enthalpies moved by a mean of 0.1 kJ/mol (0.04%). That leaves out 1 whose repeat hadn't ended.", "products_less_reactants": {"enthalpy_at_298_K_kJ_per_mol": {"ωB97M-V": 39.1, "PBE0-D3(BJ)": 39.8, "r²SCAN-D4": 43.8, "ωB97M(2)": 38.9, "CCSD(T)": 39.0}, "agreement": "The 5 values agree on its sign. They span 5 kJ/mol, or 12% of ωB97M-V's.", "its_parts_kJ_per_mol": {"ωB97M-V electronic energy": 42.8, "spin–orbit shift": 0.0, "PBE0-D3(BJ) zero-point energy": -5.5, "heating to 298 K": 1.9}, "PBE0-D3(BJ)_entropy_at_298_K_J_per_mol_K": 16, "ωB97M-V_Gibbs_energy_at_1_bar_kJ_per_mol": {"298 K": 34, "500 K": 31, "700 K": 26}, "D3(BJ)_dispersion's_part_of_PBE0's_value_kJ_per_mol": -1.0}, "barrier": {"path": "One step, in the reactant's spin, in which one molecule of the co-reactant binds to the centre, and passes a hydrogen to the leaving ligand's donor atom. No other mechanism was searched, and one may be faster. Any complex of the two reactants isn't calculated here. Where a Lewis acid meets a base such as NH3 or H2O, the barrier from their complex can be higher by 100 kJ/mol or more.", "search": "It's the lowest found in 16 tries with the learned potential OrbMol-v2, refined in PBE0-D3(BJ). It was followed downhill to both sides in PBE0-D3(BJ) too.", "check_against_measurements": "This kind of step is unchecked, as the check had no such case. A check on 9 measured activation energies (of β-hydride elimination from alkyls of B, Al and Ga, and of the decay of SiH4, Si2H6 and GeH4) missed its marks, as only 5 gave a saddle in PBE0. With ωB97M-V added for such saddles, 9 of the same cases give one, and ωB97M-V is off by a mean of 10 kJ/mol (6.3%), and most on Si2H6, whose saddle lies under its products. Its changes between like molecules are 83% off, and too few are clear for a verdict.", "notes": ["In enthalpy the saddle lies below the separate products, so parting those takes more than this barrier."], "from_the_separate_reactants_to_the_saddle_without_tunnelling": {"enthalpy_at_298_K_kJ_per_mol": {"ωB97M-V": 0.0, "PBE0-D3(BJ)": 1.1, "r²SCAN-D4": -4.9, "ωB97M(2)": 1.6, "CCSD(T)": 3.1}, "agreement": "The 5 values leave its sign open, as at least one is within 4 kJ/mol of zero. They span 8 kJ/mol.", "its_parts_kJ_per_mol": {"ωB97M-V electronic energy": 5.7, "spin–orbit shift": 0.3, "PBE0-D3(BJ) zero-point energy": -1.5, "heating to 298 K": -4.5}, "PBE0-D3(BJ)_entropy_at_298_K_J_per_mol_K": -129, "ωB97M-V_Gibbs_energy_at_1_bar_kJ_per_mol": {"298 K": 39, "500 K": 66, "700 K": 93}, "D3(BJ)_dispersion's_part_of_PBE0's_value_kJ_per_mol": -4.7}, "saddle_in_PBE0-D3(BJ)": {"imaginary_wavenumber_cm⁻¹": 359, "breaking": [{"bond": "O–H", "length_Å": 1.289, "order": 0.34}, {"bond": "Hf–F", "length_Å": 2.239, "order": 0.29}], "forming": [{"bond": "F–H", "length_Å": 1.076, "order": 0.43}, {"bond": "Hf–O", "length_Å": 2.054, "order": 0.63}], "moving_hydrogen's_intrinsic_charge_e": 0.45, "centre's_intrinsic_charge_e": 1.94, "atoms_Å": "Hf 0.000 0.000 0.000; F 1.133 -1.511 0.029; F 1.161 1.367 0.602; F -1.326 -0.046 1.343; F -1.354 -1.021 -1.462; O -0.420 0.959 -1.767; H -1.105 -0.112 -1.982; H -0.120 1.673 -2.323"}}, "rates": {"method": "Transition-state theory for this one path, with no tunnelling or recrossing, for a free precursor molecule in 100 Pa of the co-reactant. It's capped where the step or its reverse would outrun the collisions of hard spheres 5 Å across. Where the two bind by over about 90 kJ/mol, most of the precursor can be held as their complex, and reacts more slowly than this. It's the forward rate alone, in the high-pressure limit, so a small molecule at a reactor's pressure can be far slower, and a surface far faster. The rates aren't checked against measurements, and an error of 10 kJ/mol changes one 8-fold at 300 °C. The methods share their entropies, whose error can be tenfold too, and isn't in the spread.", "200 °C": {"log10_of_the_rate_per_s": {"ωB97M-V": 3.1, "PBE0-D3(BJ)": 3.0, "r²SCAN-D4": 3.0, "ωB97M(2)": 2.9, "CCSD(T)": 2.8}, "spread_across_methods_in_powers_of_ten": 0.3, "in_ωB97M-V": {"set_by": "the saddle", "ΔH_kJ_per_mol": 0, "log10_of_the_prefactor_of_exp(−ΔH/RT)_per_s": 3.1}}, "300 °C": {"log10_of_the_rate_per_s": {"ωB97M-V": 3.2, "PBE0-D3(BJ)": 3.1, "r²SCAN-D4": 3.6, "ωB97M(2)": 3.0, "CCSD(T)": 2.9}, "spread_across_methods_in_powers_of_ten": 0.7, "in_ωB97M-V": {"set_by": "the saddle", "ΔH_kJ_per_mol": 1, "log10_of_the_prefactor_of_exp(−ΔH/RT)_per_s": 3.2}}, "400 °C": {"log10_of_the_rate_per_s": {"ωB97M-V": 3.2, "PBE0-D3(BJ)": 3.1, "r²SCAN-D4": 3.6, "ωB97M(2)": 3.1, "CCSD(T)": 3.0}, "spread_across_methods_in_powers_of_ten": 0.6, "in_ωB97M-V": {"set_by": "the saddle", "ΔH_kJ_per_mol": 1, "log10_of_the_prefactor_of_exp(−ΔH/RT)_per_s": 3.3}}}, "species": [{"species": "HfF4", "name": "hafnium tetrafluoride", "formula": "F4Hf", "spin": "singlet", "starts_relaxed": {"by the learned potential": 16, "by DFT, until clearly higher": 3}, "in_PBE0-D3(BJ)": {"bonds_to_the_centre": [{"ligand": "F", "count": 4, "distances_Å": {"Hf–F": 1.887}, "bond_order": 0.84, "relaxed_force_constant_N_per_m": 435, "ligand's_intrinsic_charge_e": -0.5}], "angles_degrees": {"F–Hf–F": [109, 110]}, "centre's_charge_e": {"intrinsic": 1.99, "Bader": 2.82}, "dipole_moment_D": 0.0, "highest_filled_level_eV": -12.18, "orbital_gap_eV": 11.22, "zero_point_energy_kJ_per_mol": 21.0, "entropy_at_298_K_J_per_mol_K": 327, "strongest_harmonic_infrared_bands_[cm⁻¹,km/mol]": [[166, 71], [661, 463]], "atoms_Å": "Hf 0.000 0.000 0.000; F 1.370 -1.040 -0.776; F 0.581 1.788 0.159; F -0.416 -0.680 1.710; F -1.536 -0.066 -1.095"}}, {"species": "H2O", "name": "water", "formula": "H2O", "smiles": "O", "spin": "singlet"}, {"species": "HfF3(OH)", "name": "trifluoro(hydroxo)hafnium", "formula": "HF3HfO", "spin": "singlet", "starts_relaxed": {"by the learned potential": 24, "by DFT, until clearly higher": 3}, "in_PBE0-D3(BJ)": {"bonds_to_the_centre": [{"ligand": "F", "count": 3, "distances_Å": {"Hf–F": 1.896}, "bond_order": 0.82, "relaxed_force_constant_N_per_m": 417, "ligand's_intrinsic_charge_e": -0.51}, {"ligand": "OH", "count": 1, "distances_Å": {"Hf–O": 1.889}, "bond_order": 1.07, "relaxed_force_constant_N_per_m": 473, "ligand's_intrinsic_charge_e": -0.37}], "angles_degrees": {"F–Hf–F": [109], "F–Hf–O": [110]}, "centre's_charge_e": {"intrinsic": 1.9, "Bader": 2.79}, "dipole_moment_D": 2.64, "highest_filled_level_eV": -10.31, "orbital_gap_eV": 9.5, "zero_point_energy_kJ_per_mol": 47.4, "entropy_at_298_K_J_per_mol_K": 359, "strongest_harmonic_infrared_bands_[cm⁻¹,km/mol]": [[186, 214], [648, 293], [662, 92], [738, 106], [4035, 281]], "atoms_Å": "Hf 0.000 0.000 0.000; F -0.344 -1.587 -0.978; F -1.639 0.901 0.307; F 0.771 -0.462 1.669; O 1.178 1.114 -0.970; H 1.771 1.668 -1.465"}}, {"species": "HF", "name": "hydrogen fluoride", "formula": "HF", "smiles": "F", "spin": "singlet"}], "run_times": ["search over shapes, conformers and spins, with the learned potential OrbMol-v2, 4 runs (2 to 6 atoms): 10 to 27 s each on 4 vCPUs (AMD EPYC).", "PBE0-D3(BJ) relaxations and vibrations, in the DFT code, 4 runs (2 to 6 atoms): 4 to 334 s each on 4 vCPUs (AMD EPYC).", "single points in four functionals, with PBE0's charges and bond orders, in the DFT code, 5 runs (2 to 8 atoms): 9 to 70 s each on 4 vCPUs (AMD EPYC).", "PBE0 single points without and with spin–orbit coupling, in the DFT code, 5 runs (2 to 8 atoms): 3 to 8 s each on 4 vCPUs (AMD EPYC).", "CCSD(T) in a triple-zeta basis, and MP2 in a quadruple-zeta one, in the DFT code, 2 runs (5 to 6 atoms): 28 to 43 s each on 8 vCPUs (AMD EPYC).", "CCSD(T) in a triple-zeta basis, and MP2 in a quadruple-zeta one, in the DFT code, 2 runs (2 to 3 atoms): 3 s each on 4 vCPUs (AMD EPYC).", "search for the saddle point, with the learned potential OrbMol-v2 (8 atoms): 96 s on 4 vCPUs (AMD EPYC).", "PBE0-D3(BJ) saddle search and vibrations, in the DFT code (8 atoms): 617 s on 4 vCPUs (AMD EPYC).", "CCSD(T) in a triple-zeta basis, and MP2 in a quadruple-zeta one, in the DFT code (8 atoms): 45 s on 16 vCPUs (AMD EPYC)."]}